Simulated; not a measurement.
{"fragment": "CHCC", "formula": "C3H", "face": "tetragonal MoSi₂(112)", "about": "Part of a network of reactions for the thermal atomic layer deposition of MoSi2 on itself. The slab was cut from the crystal at rev-vdW-DF2's lattice (a = 3.215, c = 7.867 Å), and is 8.3 Å thick, with its lowest 57% of atoms held and Si outermost. In rev-vdW-DF2 it had the lowest surface energy of 19 endings of 9 low-index faces that aren't polar, each in its smallest cell, at chemical potentials midway between those of the film's equilibria with its two neighbouring solids. In rev-vdW-DF2's tests of this slab with Cl, CO and an adatom, a finer k-mesh than the energies' moved an energy of adsorption by up to 0.02 eV (1.8%), a wider cell (where the site was the same) by 0.03 eV (2.3%), and more held layers by 0.09 eV (7.4%), where the percentages are of those energies' mean size. Its outer atoms shift off their symmetric places, in patterns that lie within 0.02 eV a cell of one another. The film is taken to be this form of the crystal, though it may grow in another, or be amorphous.", "method": "Plane-wave PAW DFT. rev-vdW-DF2 made the structures and vibrations, from starts that learned potentials proposed, and r²SCAN+rVV10, optB88-vdW and RPBE are single points on those structures. optB88-vdW is close kin to rev-vdW-DF2, so their agreement shows little, and RPBE has no dispersion, so it binds large fragments too weakly. A star marks what is adsorbed. Each fragment is alone in its cell on a clean face, where a film that grows is crowded and rough. Energies are electronic, with no zero-point energy unless they say so. The slab is Mo24Si60, with its lowest 48 atoms held, in a cell of 1.24 nm² by 25 Å, with a dipole correction. Its k-mesh is 2×2 shifted for structures and 3×3 for energies, which are extrapolated from a Gaussian smearing of 0.2 eV. Each energy had a search for lower electronic states. rev-vdW-DF2's also tested for a magnet, and the other methods have spin only where it found one. Free molecules and solids were relaxed in rev-vdW-DF2 too, in cells and meshes of their own, and each method has one cutoff for them and the slab. Atoms count as bonded within 1.22 times the sum of their covalent radii plus 0.1 Å, and hollows of different stacking aren't told apart. Wavenumbers are with the slab held still, so by the reduced mass the stretch of a bond to one of its atoms is too low, by up to about half where that atom is much the lighter.", "search": "The learned potential PET-MAD relaxed 112 starts, which were made by docking it at random sites. It then tried 64 changes to the lowest. Another learned potential relaxed 144 more starts. DFT relaxed 3 of the proposed structures.", "known_errors": ["Against 9 binding energies of H, O and small molecules on Ru, Rh and Ir, derived from measurements, the mean absolute error was 0.33 eV (29% of the mean size) in rev-vdW-DF2, 0.49 (43%) in r²SCAN+rVV10, 0.33 (29%) in optB88-vdW and 0.29 (25%) in RPBE. In rev-vdW-DF2, all of them were too strong. RPBE's error is mostly that of NH₃ and two alkanes, which it binds too weakly or not at all. In rev-vdW-DF2, 7 differences between them of over 0.2 eV (0.61 on average) were 25% off, and 100% had the right sign. So rev-vdW-DF2 missed our pass mark (0.2 eV and 25%, with differences under 50% off and 85% right in sign). Trends between faces are barely tested. No measured case had a halogen, a precursor or a large ligand, or was on Mo or a compound.", "A random 75 early fragments were searched again, about three times as hard and from another seed. In rev-vdW-DF2 that found a state over 0.1 eV lower (3% of a mean formation energy) in 6 of them, by at most 0.8 eV. The larger ones among them had had about 50 to 65 starts on PET-MAD, where later ones have 112."], "formation_energy_eV": {"reaction": "3 CH4(g) → CHCC* + 5.5 H2(g)", "rev-vdW-DF2": 4.01, "r²SCAN+rVV10": 4.44, "optB88-vdW": 3.99, "RPBE": 4.82, "range": "0.83 eV, 19% of their mean size (0.45 eV without RPBE)", "signs": "agree"}, "in_rev-vdW-DF2": {"bonded": "C to 1 Mo and 2 Si; C to 1 Mo and 1 Si; C to 1 Si", "bonds_to_the_slab_Å": {"C1–Si(s)": [1.88, 1.91], "C1–Mo(s)": [2.31], "C2–Mo(s)": [2.3], "C2–Si(s)": [2.3], "C3–Si(s)": [1.84]}, "own_bonds_Å": {"C1–C2": 1.38, "C2–C3": 1.34, "C3–H4": 1.09}, "bader_charge_e": -2.31, "bader_charges_e": {"C1": -1.35, "C2": -0.37, "C3": -0.65, "H4": 0.07}, "work_function_eV": {"clean": 4.58, "with_it": 4.46}, "d_band_centre_of_the_bonded_atoms_when_clean_eV": -0.28, "largest_move_of_a_slab_atom_Å": 0.24, "poses_and_their_eV_above_it_on_the_structures_mesh": [["C to 1 Mo and 2 Si; C to 1 Mo and 1 Si; C to 1 Si", 0.0], ["C to 1 Mo and 2 Si; C to 1 Mo and 1 Si (×2)", 0.49], ["C to 1 Mo and 3 Si; C to 1 Mo and 1 Si (×2)", 0.87]], "structure_Å": "C1 0.00 0.00 0.69; C2 -0.56 -1.20 1.06; C3 -1.16 -2.21 1.71; H4 -1.44 -2.24 2.77; Mo(s) -0.04 -1.36 -1.18; Si(s) -0.97 1.19 -0.41; Si(s) 1.82 0.12 0.13; Si(s) -1.46 -3.11 0.14"}, "run_times": ["a search for a fragment's poses with the learned potential PET-MAD (88 atoms): 502 s on 16 vCPUs (AMD EPYC).", "relaxations with a learned potential, and not DFT (88 atoms): 8 s on one shared H100.", "rev-vdW-DF2 relaxation of a slab, 4 runs (84 to 88 atoms): 23 to 183 s each on 16 vCPUs (AMD EPYC, Intel Xeon).", "rev-vdW-DF2 single point on a slab, with a search for lower electronic states, 3 runs (84 to 88 atoms): 16 to 601 s each on 16 vCPUs (AMD EPYC, Intel Xeon).", "r²SCAN+rVV10 single point on a slab, with a search for lower electronic states, 2 runs (84 to 88 atoms): 92 to 105 s each on 16 vCPUs (AMD EPYC).", "optB88-vdW single point on a slab, with a search for lower electronic states, 2 runs (84 to 88 atoms): 29 to 41 s each on 16 vCPUs (AMD EPYC).", "RPBE single point on a slab, with a search for lower electronic states, 2 runs (84 to 88 atoms): 34 to 41 s each on 16 vCPUs (AMD EPYC, Intel Xeon).", "rev-vdW-DF2 force constants of an adsorbate by finite differences in the DFT code (88 atoms): 335 s on 16 vCPUs (AMD EPYC)."]}